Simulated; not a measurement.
{"material": "amorphous Ge₃₆Te₃₉S₂₅", "family": "selector and phase-change alloys", "design": {"base": "Te", "second": "Ge", "second_percent": 36, "third": "S", "third_percent": 25, "fourth": null, "fourth_percent": 0}, "nominal_atomic_percent": {"Ge": 36.0, "S": 25.0, "Te": 39.0}, "method": "A learned potential (a NEP) cooled 6 melts of about 100 atoms (starting temperature 1200 K) at 0.7 K/ps, under 0.3 GPa, and another, PET-MAD, annealed them. r²SCAN+rVV10 then relaxed each glass's atoms and volume at 0 K. The melts were cooled under a load, which was chosen to bring six trial glasses near their measured densities. So fast a quench leaves more disorder than a real glass has, and the composition may really crystallise or unmix. VASP then calculated the cells in r²SCAN+rVV10 at one k-point, without spin. A cell counts as relaxed if no force is over 0.15 eV/Å. A learned potential proposes how the ions follow a strain or a field, and directions in which it slides are pinned. That can leave one cell's modulus a fifth too high. The moduli are Voigt's averages, an upper bound. Neighbours are counted within 0.4 Å of the sum of their covalent radii but not across four-membered rings, and their means are over the atoms. The mean bond length averages each kind of bond's median. The formation energy is from the elements' crystals and molecules, whose runs had their own cutoff and k-meshes, with no correction. The electrons' responses are plain r²SCAN's. The spectrum is of independent electrons on a finer mesh, with the empty bands raised by HSE06's shift. Tauc's line is fitted where α is 100,000 to 400,000 per cm. The index is at 1550 nm, from that spectrum alone. The index leaves out the defects' absorption, below the Tauc gap or under 0.25 eV in r²SCAN. A nearly gapless cell's index can be a fifth from the others'.", "check_against_measurements": {"summary": "Against measurements on chalcogenide films and glasses, this method's mean error, and its root-mean-square error in a change, were: density 3% low and 4% (32 cases, and 1 with no value); Young's modulus 14% low and 20% (32 cases); index 7% high and 11% (18 cases); dielectric constant κ 4% high and 24% (8 cases, and 2 with no value); Tauc gap 22% low and 29% (27 cases). Over amorphous materials of all sorts, they were 1% high and 2% for 50 bond lengths, and 1% high and 13% for 53 coordination numbers. Between like materials the Tauc gap did no better than predicting no change. There were too few cases to judge dielectric constant κ. No formation energy or thermal conductivity was compared.", "properties": {"density": {"bar": "met", "least_change_taken_as_resolved": "10%"}, "Young's modulus": {"bar": "missed, with an error in a change of 20%, against a bar of 13% and 44% for predicting no change", "least_change_taken_as_resolved": "22%"}, "refractive index": {"bar": "missed, with an error in a change of 11%, against a bar of 3.5% and 22% for predicting no change", "least_change_taken_as_resolved": "13%"}, "mean bond length": {"bar": "missed, with an error in a change of 2.7% among films, against a bar of 2% and 22% for predicting no change", "least_change_taken_as_resolved": "4%"}, "mean coordination number": {"bar": "missed, with an error in a change of 13% (15% among films), against a bar of 10% and 69% for predicting no change", "least_change_taken_as_resolved": "17%"}}, "failed": {"Tauc gap, between like materials": "an error in a change of 29%, against a bar of 9% and 24% for predicting no change"}}, "remarks": ["Tauc's line is fitted to the cells' mean r²SCAN spectrum of independent electrons, raised by that much, where α is 100,000 to 400,000 cm⁻¹."], "density_g_per_cm3": {"mean": 4.555, "standard_error": 0.034, "cells": 6}, "youngs_modulus_gpa": {"mean": 22.856, "standard_error": 1.048, "cells": 6}, "refractive_index": {"mean": 3.424, "standard_error": 0.076, "cells": 4}, "static_dielectric_constant": {"mean": 17.824, "standard_error": 1.301, "cells": 4}, "tauc_gap_ev": {"mean": 0.716, "standard_error": 0.059, "cells": 4}, "mean_coordination": {"mean": 2.727, "standard_error": 0.01, "cells": 6}, "mean_bond_length_angstrom": {"mean": 2.496, "standard_error": 0.004, "cells": 6}, "formation_energy_ev_per_atom": {"mean": -0.071, "standard_error": 0.002, "cells": 6}, "reuss_lower_bound_on_youngs_modulus_gpa": 20.546, "neighbours": {"Ge": {"Ge": {"number": 0.37, "median_distance_angstrom": 2.514}, "S": {"number": 1.426, "median_distance_angstrom": 2.254}, "Te": {"number": 1.935, "median_distance_angstrom": 2.635}}, "S": {"Ge": {"number": 2.053, "median_distance_angstrom": 2.254}}, "Te": {"Ge": {"number": 1.786, "median_distance_angstrom": 2.635}, "Te": {"number": 0.444, "median_distance_angstrom": 2.791}}}, "spectrum": {"note": "Near and below the gap it includes the defect states that so fast a quench leaves.", "photon_energy_ev": [0.2, 0.7, 1.2, 1.7, 2.2, 2.7, 3.2, 3.7], "epsilon_2": [0.0, 0.005, 2.756, 6.036, 7.695, 8.564, 8.985, 9.084]}, "notes_on_the_results": {"remarks": ["HSE06's highest filled and lowest empty levels at Γ, which may be a defect's, lie 0.92, 1.07, 0.90, 1.02 eV apart in the cells. It puts the six levels on each side of the gap 0.40 eV further apart, on average, than r²SCAN does.", "The cells' own indices are 3.629, 3.406, 3.279, 3.372, and those cells' mean density is 4.557 g/cm³.", "These cells' mean spectrum absorbs at the index's wavelength (α is about 1,000 cm⁻¹), so that figure is the real part."]}, "run_times": ["melt and quench on a learned NEP in LAMMPS, and an anneal on PET-MAD-S 1.6, 6 runs (100 atoms): 793 to 1,408 s each on 4 vCPUs (AMD EPYC).", "r²SCAN+rVV10 relaxation in VASP, 6 runs (100 atoms): 417 to 1,208 s each on 16 vCPUs (AMD EPYC, Intel Xeon).", "r²SCAN response to a field in VASP, 4 runs (100 atoms): 1,282 to 2,529 s each on 16 vCPUs (AMD EPYC, Intel Xeon).", "r²SCAN+rVV10 force constants in VASP, 4 runs (100 atoms): 491 to 1,435 s each on 16 vCPUs (AMD EPYC, Intel Xeon).", "r²SCAN+rVV10 elastic constants in VASP, 6 runs (100 atoms): 527 to 1,239 s each on 16 vCPUs (AMD EPYC, Intel Xeon).", "HSE06 levels in VASP, 4 runs (100 atoms): 141 to 199 s each on 16 vCPUs (AMD EPYC, Intel Xeon).", "r²SCAN optical spectrum in VASP, 4 runs (100 atoms): 465 to 696 s each on 16 vCPUs (AMD EPYC, Intel Xeon)."]}